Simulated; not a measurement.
{"formula": "Sr2Pd4In3Sb", "space_group": "P-4m2", "property": "electric field gradients and quadrupole couplings", "method": {"name": "r²SCAN", "program": "our DFT code", "known_error": "In our tests on 74 crystals, 83 quadrupole couplings of various elements lay typically 10% from the measured ones, and within 25% four times in five, though small ones can be far off."}, "notes": ["The gradients are for atoms at rest. Vzz is the tensor's principal value of largest size. A coupling is the size of eQVzz/h, for the isotope's tabulated quadrupole moment Q (Stone, IAEA, INDC(NDS)-0833, 2021). A site's number counts its element's sites in the structure's order.", "Spin–orbit coupling is left out, which can move the gradients at and beside In and Sb. In our tests it moved some heavy elements' by next to nothing, and Bi's in Bi₂Se₃ by over half."], "caution": "Some of these results are doubtful; see the notes after them.", "values": {"sites": {"Sr": {"Vzz_1e21_V_per_m2": -0.85, "asymmetry": 0.55, "isotope": "87Sr", "quadrupole_coupling_size_MHz": 6.3, "highest_NQR_line_MHz": 1.02}, "Pd1": {"Vzz_1e21_V_per_m2": 6.71, "asymmetry": 0.0, "isotope": "105Pd", "quadrupole_coupling_size_MHz": 107, "highest_NQR_line_MHz": 32.1}, "Pd2": {"Vzz_1e21_V_per_m2": 6.56, "asymmetry": 0.0, "isotope": "105Pd", "quadrupole_coupling_size_MHz": 105, "highest_NQR_line_MHz": 31.4}, "Pd3": {"Vzz_1e21_V_per_m2": 5.25, "asymmetry": 0.26, "isotope": "105Pd", "quadrupole_coupling_size_MHz": 83.8, "highest_NQR_line_MHz": 24.8}, "In1": {"Vzz_1e21_V_per_m2": -4.41, "asymmetry": 0.0, "isotope": "115In", "quadrupole_coupling_size_MHz": 82.3, "highest_NQR_line_MHz": 13.7}, "In2": {"Vzz_1e21_V_per_m2": -4.26, "asymmetry": 0.08, "isotope": "115In", "quadrupole_coupling_size_MHz": 79.6, "highest_NQR_line_MHz": 13.3}, "Sb": {"Vzz_1e21_V_per_m2": -13.4, "asymmetry": 0.0, "Vzz_axis": "along c", "isotope": "121Sb", "quadrupole_coupling_size_MHz": 177, "highest_NQR_line_MHz": 53.0}}}, "structure": {"cell": {"a": 4.746, "c": 10.444}, "sites": [["Sr", "2g", 0, 0.5, 0.2409], ["Pd", "1a", 0, 0, 0], ["Pd", "1b", 0.5, 0.5, 0], ["Pd", "2g", 0, 0.5, 0.6257], ["In", "1c", 0.5, 0.5, 0.5], ["In", "2g", 0, 0.5, 0.8813], ["Sb", "1d", 0, 0, 0.5]], "relaxed_in": "r²SCAN", "starting_structure": "a calculated one from the Alexandria database"}, "ground_state": {"method": "r²SCAN", "program": "our DFT code", "energy_above_hull_meV_per_atom": 83, "magnetic_order": "none"}, "notes_on_the_results": {"notes": ["By Löwdin's projections, Sb's p orbital along the axis of Vzz holds 1.25 electrons, and the two across it 1.08 each on average. These counts move charge from anions to cations, so they compare only between sites with like neighbours, and to about 0.03 electron. In our tests an imbalance of under 0.2 electron followed the gradient poorly.", "The gradient at Pd1, Pd2 and Pd3 is what is left of large parts that cancel. In our repeats of gradients over 0.3 × 10²¹ V/m² that passed our other checks, our DFT code's and VASP's sizes differed by over a quarter at 3 of 36 sites of Pd and 12 of 55 of Pt.", "At Sr, Pd1, Pd2, Pd3, In1 and In2, a coarser mesh of k-points may change the gradient by up to a quarter, or by 0.04 × 10²¹ V/m² where it is small."]}, "run_times": {"this_property": ["Our DFT code, r²SCAN single point with electric field gradients (10 atoms, 1,690 k-points): 27 s on 16 vCPUs (AMD EPYC).", "Our DFT code, r²SCAN single point with electric field gradients (10 atoms, 768 k-points): 48 s on 4 vCPUs (AMD EPYC).", "Our DFT code, r²SCAN single point (10 atoms, 384 k-points): 33 s on 4 vCPUs (AMD EPYC).", "Together these used 13 vCPU-minutes."]}}